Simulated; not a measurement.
{"formula": "MoN", "space_group": "P6_3/mmc", "property": "relaxed structure and formation energy", "method": {"name": "r²SCAN", "program": "dft", "known_error": "On compounds other than oxides and halides in our tests, it missed measured formation enthalpies by 0.06 eV per atom and volumes by 1.6% on average."}, "notes": ["A learned potential took the relaxation's first steps, and DFT finished it. No distortion of lower symmetry was looked for, except any that an order of spins or orbitals brings, so the crystal may be unstable against one.", "The hull is built from a list of measured and predicted phases of these elements, in the same method. Most of those were relaxed by a learned potential and then loosely by DFT, which in a few left the potential's cell as it was.", "In our tests the cohesive energies of 22 transition metals missed by 0.4 eV per atom on average, and a compound carries its elements' errors in proportion.", "The states at the Fermi level are averaged over about 0.1 eV.", "A label such as Mo1 counts that element's sites, in the structure's order.", "The formation energy is relative to bcc Mo and N₂ molecules.", "The relaxed crystal is itself among the listed phases, one from the Materials Project."], "values": {"formation_energy_eV_per_atom": -0.498, "energy_above_hull_meV_per_atom": 47, "cohesive_energy_eV_per_atom": 5.71, "band_gap_eV": 0.0, "states_at_fermi_level_per_eV_per_atom": 0.34, "unenhanced_sommerfeld_coefficient_mJ_per_K2_per_mol_of_atoms": 0.81, "density_g_per_cm3": 9.14, "volume_Å3_per_atom": 9.99, "magnetic_order": "none", "dimensions_of_bonding": 3, "is_polar": false, "nearest_neighbours_Å": {"Mo–N": 2.14}, "neighbours": {"Mo1": "6 N at 2.21 Å and 8 Mo at 2.85 Å [MoN₆ octahedron, angles 80 to 100°]", "Mo2": "6 N at 2.14 Å and 8 Mo at 2.85 Å [MoN₆ trigonal prism]", "N": "6 Mo (3 at 2.14 and 3 at 2.21 Å)"}, "lowest_mixture_of_other_formulas": [{"formula": "Mo5N6", "space_group": "P6_3/mcm", "share_of_atoms": 0.917, "formation_energy_eV_per_atom": -0.595, "structure_is_by_analogy": true}, {"formula": "Mo", "share_of_atoms": 0.083}], "energy_above_that_mixture_meV_per_atom": 47}, "measured": ["Measured on MoN (phase not stated): band gap 0 eV (a metal, no gap).", "Measured on MoN (P63mc): band gap 0 eV (a metal, no gap).", "Measured on MoN (hexagonal, ordered, P63mc): band gap 0 eV (a metal, no gap).", "Measured on MoN (hexagonal): density 9.2 g/cm³ (298 K).", "Measured on MoN (hexagonal): density 9.18 g/cm³ (theoretical density).", "Measured on MoN (phase not stated): formation enthalpy -17 kcal/mol.", "Measured on MoN (phase not stated): formation enthalpy -70 kJ/mol.", "Measured on MoN (P63mc): volume 10.01 Å³/atom (diffraction)."], "structure": {"cell": {"a": 2.846, "c": 11.391}, "sites": [["Mo", "2a", 0, 0, 0], ["Mo", "2b", 0, 0, 0.25], ["N", "4f", "1/3", "2/3", 0.1301]], "relaxed_in": "r²SCAN", "before_relaxation": {"source": "a calculated one from the Materials Project", "space_group": "P6_3/mmc", "cell": {"a": 2.849, "c": 11.398}, "sites": [["Mo", "2a", 0, 0, 0], ["Mo", "2b", 0, 0, 0.25], ["N", "4f", "1/3", "2/3", 0.1301]]}}, "notes_on_the_results": {"notes": ["Another structure of this formula, a measured one (COD 1532798) in space group P6_3mc, lies 14 meV per atom below the crystal. That structure has a formation energy of −0.512 eV per atom and 10.0 Å³ per atom, and is listed with 16 atoms in its primitive cell. On its own mesh of k-points, that structure's gap is zero in r²SCAN.", "No lower state came from starting with parallel or opposed spins."]}, "run_times": {"relaxation_and_ground_state": ["r²SCAN single point, 9 runs: from 2 s (8 atoms, 432 k-points, light settings) to 38 s (16 atoms, 288 k-points, spin-polarised, light settings) on 4 vCPUs, summing to 2.1 min.", "r²SCAN single point, 2 runs (16 atoms, 216 k-points, spin-polarised, light settings): 11 to 18 s each on 16 vCPUs (AMD EPYC).", "r²SCAN relaxation (8 atoms, 676 k-points, 5 steps): 15 s on 4 vCPUs (AMD EPYC).", "r²SCAN single point with band energies (8 atoms, 784 k-points, bands at 244 k-points): 11 s on 4 vCPUs (AMD EPYC).", "Together these used 18 vCPU-minutes."]}}